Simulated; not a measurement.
{"formula": "Co2ZnIn", "space_group": "Pmmm", "property": "plasma frequency and Fermi velocity", "method": {"name": "r²SCAN", "program": "The DFT code and BoltzTraP2 26.3.1", "known_error": "In our tests on 28 metals, its plasma frequencies missed the measured ones by 13% in the median and were mostly too high, most of all in the magnets Fe and FeSn, at 1.7 and 2.6 times the measured."}, "notes": ["BoltzTraP2 interpolated the bands from 584 irreducible k-points. The sums over the Fermi surface are at 300 K, without spin–orbit coupling. The plasma frequency is Drude's, unscreened. All electrons are taken to have one mean free path λ, which isn't calculated. Correlations that make electrons heavier are left out.", "These are the figures of the magnetic order that is given, and can change much with that order.", "The remaining notes are on the crystal's structure and ground state.", "r²SCAN puts the magnetic metals Cr, Fe and Co too low in energy beside many of their compounds, so one that has been made can seem unstable, most of all where that element is among its competing phases.", "r²SCAN can give a metal moments that are too large, or that the real one lacks, and can choose the wrong order."], "caution": "The crystal's structure or ground state is in some doubt; see the notes after the results.", "structure": {"cell": {"a": 2.879, "b": 3.391, "c": 5.778}, "sites": [["Co", "2q", 0, 0, 0.2246], ["Zn", "1f", 0.5, 0.5, 0], ["In", "1h", 0.5, 0.5, 0.5]], "relaxed_in": "r²SCAN", "starting_structure": "a calculated one from the Alexandria database"}, "values": {"plasma_frequency_eV": 6.37, "rms_fermi_velocity_1e5_m_per_s": 7.83, "resistivity_times_mean_free_path_1e-16_ohm_m2": 11.3, "lowest_plasma_frequency_eV": 6.14, "highest_plasma_frequency_eV": 6.73, "resistivity_times_mean_free_path_along_best_axis_1e-16_ohm_m2": 10.3, "resistivity_times_mean_free_path_along_worst_axis_1e-16_ohm_m2": 12.1, "spin_polarisation_of_current_percent": 73}, "ground_state": {"method": "r²SCAN", "program": "dft", "energy_above_hull_meV_per_atom": 180, "magnetic_order": "ferromagnetic", "kind_of_order_is_decided_in_this_method": false}, "notes_on_the_results": {"notes": ["The plasma frequency is 6.73 eV along b, 6.22 along a and 6.14 along c, with a root mean square of 6.37.", "The resistivity times λ is 10.3 × 10⁻¹⁶ Ω m² along b, 11.6 along a and 12.1 along c, with a harmonic mean of 11.3.", "The mean plasma frequency is 5.92 eV for the majority spin and 2.36 eV for the minority spin, which add in squares. In these sums the two spins have 0.14 and 0.22 states per eV and atom, with root-mean-square velocities of 11.6 and 3.72 × 10⁵ m/s. With one relaxation time, the current's spin polarisation is 73%, in favour of the majority spin.", "The remaining notes are on the crystal's structure and ground state.", "The crystal's relaxation began in space group P4/mmm with 4 atoms in the primitive cell, and didn't keep that symmetry.", "The magnetic order is undecided, since an order that lay near or below parallel spins in rougher runs has no final run on this structure."]}, "run_times": {"this_property": ["r²SCAN single point with band energies, 3 runs (4 atoms, 3,584 k-points, spin-polarised): from 14 s (bands at 584 k-points) to 29 s (bands at 230 k-points) on 16 vCPUs, summing to 71 s.", "BoltzTraP2, band interpolation and Boltzmann transport, 2 runs (4 atoms, 8 bands): 11 s (230 irreducible k-points) and 13 s (584 irreducible k-points) on 4 vCPUs (AMD EPYC).", "Together these used 21 vCPU-minutes."]}}